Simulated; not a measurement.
{"formula": "GdVO4", "space_group": "I4_1/amd", "property": "core-level shift in X-ray photoemission", "of": {"line": "O 1s", "reference": "IrO₂, in space group 136"}, "method": {"name": "r²SCAN without spin–orbit coupling, with a core electron taken out of one atom in a supercell of 48 atoms, and the valence electrons relaxed (ΔSCF). Our own script subtracts the reference crystal's result", "program": "VASP 6.6.1, with our DFT code and pydefect 0.10.1 for a charged supercell's images", "known_error": "Our only tests on magnets were ten lines of Fe, Co, Ni, NiO, Co₃Sn₂S₂, CuBi₂O₄ and VN (to which r²SCAN gives moments), of which divalent Cu's lay 1.5 eV below the measured one, and the others from 0.7 below to 0.4 above, while in ionic oxides without moments most lines were about 1 eV too high."}, "notes": ["The spins were started in the crystal's antiferromagnetic order. The reference, IrO₂, is calculated with no moments allowed, so any shift includes what the moments themselves do.", "The hole leaves the supercell charged. The screening part includes a correction of +0.54 eV for its periodic images, with the electrons' permittivity of 4.1 to 5.1 that our DFT code gives in PBEsol+U.", "Counted from the valence band's top, as the known error's measurements of such crystals are too, a shift tells as much of that top as of the atom's charge. Counted from the Fermi level, as most spectra are, the line would lie higher by up to that top's real distance from the conduction band. The top is r²SCAN's, whose error differs between kinds of state, so a small shift between two crystals with unlike tops may be the functional's.", "The f states of Gd are treated as ordinary bands, without spin–orbit coupling or a correction for their correlation. If they lie at the valence band's top, the energy, which is counted from there, is less sure than usual.", "A positive shift is a higher binding energy than the reference's. The initial-state part is from the level's depth in the ground state, and the screening part is positive where the hole is screened less well than in the reference. Satellites, vibrations and surfaces are left out.", "The level's depth is from the crystal's own cell, and the screening part from two runs of the supercell with the same settings, with the hole and without. There the hole's atom is a species of its own, and the others may have softer PAW files.", "The reference was calculated at its measured structure.", "The remaining notes are on the crystal's structure and ground state.", "In a wide-gap oxide of Ti, V, Nb, Ta, Mo or W, the gap in r²SCAN is typically 0 to 15% below the measured edge of absorption, by our tests.", "r²SCAN can choose the wrong magnetic order, or give one to a crystal that really has none."], "structure": {"origin_choice": 2, "cell": {"a": 7.215, "c": 6.34}, "sites": [["Gd", "4a", 0, 0.75, 0.125], ["V", "4b", 0, 0.25, 0.375], ["O", "16h", 0, 0.0677, 0.2032]], "relaxed_in": "r²SCAN", "starting_structure": "a measured one from the Crystallography Open Database"}, "values": {"binding_energy_from_the_valence_band_top_eV": 527.72, "binding_energy_shift_eV": -2.28, "initial_state_part_eV": -3.57, "screening_part_eV": 1.3, "counted_from": "the valence band's top", "reference_counted_from": "the Fermi level"}, "ground_state": {"method": "r²SCAN", "program": "our DFT code", "energy_above_hull_meV_per_atom": 0, "magnetic_order": "antiferromagnetic"}, "run_times": {"this_property": ["Our DFT code, PBEsol+U DFPT permittivity and Born charges with their ground state (12 atoms, 4×4×4 k-mesh, spin-polarised): 29 s on 16 vCPUs (AMD EPYC).", "pydefect, image-charge correction: 2 s on 4 vCPUs (AMD EPYC).", "Its runs, timed or not, include those on its reference."]}}